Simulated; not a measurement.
{"formula": "ZrMnGe", "space_group": "Pnma", "property": "surface energy and work function", "of": {"face": "(1 0 0)", "termination": "Zr, with Mn at 0.79 Å beneath it as cut"}, "method": {"name": "r²SCAN on a slab", "program": "dft", "known_error": "In our r²SCAN tests on four faces of Fe and Ni, work functions were 0.25 to 1.0 eV too low, and Fe's mean surface energy matched measurement; other magnets' are untested."}, "notes": ["Those differ slightly, which adds to the error of any difference between the runs, and can by itself fail a check.", "The slab was started in the crystal's magnetic order, and no other was tried at the face.", "The surface stress is rough: in our test on one face of a metal, it went from 0.8 to 1.9 N/m with the mesh and the thickness.", "The moments are sizes, for each element's outermost atoms, however deep those lie. Each is within a sphere whose radius is about 0.4 of its atom's shortest bond, so a change in that bond at the face changes the value by that alone.", "The cut breaks 19.5 Zr–Mn (3.07 to 3.14 Å), 13.0 Zr–Ge (2.79 Å), 13.0 Zr–Zr (3.41 to 3.52 Å), 6.5 Mn–Ge (2.56 Å) and 6.5 Mn–Mn (2.90 Å) bonds per nm², for the two new faces together.", "The slab is bare and stoichiometric. A learned potential (PET-OMat) chose its cut and starting positions, from which r²SCAN relaxed it. A reconstruction may have been missed, and no other thickness was tried.", "The remaining notes are on the crystal's structure and ground state.", "A real form can lie above another if it is made at high pressure or temperature. DFT can also misrank two forms, as r²SCAN puts rutile above anatase, and hcp Co above bcc.", "r²SCAN can give a metal moments that are too large, or that the real one lacks, and can choose the wrong order.", "r²SCAN's large moments on Mn made several metals' volumes over 5% too large in our tests."], "caution": "The crystal's structure or ground state is in some doubt; see the notes after the results.", "values": {"surface_energy_J_per_m2": 2.21, "work_function_eV": 2.95, "tensile_surface_stress_averaged_over_directions_N_per_m": 0.3, "outer_atoms_move_out_from_slab_middle_A": {"Zr": -0.27}, "moment_within_spheres_of_topmost_atoms_μB": {"Mn": 3.81}, "their_moment_within_spheres_in_the_crystal_μB": {"Mn": 3.46}}, "structure": {"cell": {"a": 6.646, "b": 3.912, "c": 7.876}, "sites": [["Zr", "4c", 0.0257, 0.25, 0.1756], ["Mn", "4c", 0.1447, 0.25, 0.5606], ["Ge", "4c", 0.268, 0.25, 0.8712]], "relaxed_in": "r²SCAN", "starting_structure": "a calculated one from the Materials Project", "slab": {"atoms": 24, "thickness_A": 13.3, "surface_cell": {"a": 3.91, "b": 7.88, "gamma": 90.0}}}, "ground_state": {"method": "r²SCAN", "program": "dft", "energy_above_hull_meV_per_atom": 6, "magnetic_order": "antiferromagnetic"}, "notes_on_the_results": {"notes": ["The remaining notes are on the crystal's structure and ground state.", "The crystal lies 6 meV per atom above another structure of this formula, one built by analogy with a form of HfMnGe, in space group P-62m.", "Against the structure on which the magnetic orders were first compared, the lowest one's relaxation strains the crystal by up to 1.9% and shifts atoms by up to 0.09 Å."]}, "run_times": {"this_property": ["The learned potential PET-OMat, first guess at the structure, which DFT may not use (12 atoms): 10 s on 4 vCPUs (Intel Xeon).", "The learned potential PET-OMat, screening and relaxations of candidate slabs, 4 runs (at most 96 atoms): from 40 s (1 face) to 3.4 min (13 faces) on 16 vCPUs, summing to 5.5 min.", "r²SCAN relaxation in a fixed cell, 4 runs (spin-polarised, cell with vacuum): from 74 s (24 atoms, 50 k-points, 5 steps) to 6.9 min (48 atoms, 30 k-points, 6 steps) on 16 vCPUs, summing to 12 min.", "r²SCAN single point, 6 runs (spin-polarised): from 61 s (24 atoms, 630 k-points) to 10 min (36 atoms, 84 k-points, cell with vacuum) on 16 vCPUs, summing to 27 min.", "r²SCAN single point (12 atoms, 1,092 k-points, spin-polarised): 3.2 min on 4 vCPUs (AMD EPYC 9R45).", "r²SCAN single point (12 atoms, 1,134 k-points, spin-polarised): 20 min on 4 vCPUs (Intel Xeon 6975P-C).", "Together these used 13 vCPU-hours.", "These runs were for 4 cuts of its faces together."]}}